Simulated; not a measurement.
{"material": "amorphous Sc₀.₅Ti₀.₅O₁.₂₇N₀.₃₂ on monolayer WS₂", "family": "amorphous insulators on monolayer channels", "design": {"channel": "WS2", "host": "Ti", "guest": "Sc", "share": 0.5, "nitrogen": 0.2}, "what": "one cell of amorphous Sc₀.₅Ti₀.₅O₁.₂₇N₀.₃₂", "formula": "Sc21Ti21N13O54", "method": "Quenched from the melt with the learned potential PET-MAD, which also gave the vibrations, and relaxed with its cell in r²SCAN (our DFT code). The gap with vibrations is from one snapshot, so its difference from the gap at rest is noisy. A gap is at Γ. It passes over one filled level for every 20 anions, and up to as many empty ones that are spread over fewer than ten atoms. The optical permittivity is from r²SCAN in VASP.", "check_against_measurements": {"summary": "This method failed its check, against 20 barriers for holes by photoemission on MoS₂ and WS₂ of one or more layers. A change of insulator was 1.31 eV off (root mean square), where 0.5 was allowed and predicting no change gives 1.28. The values were 1.0 eV off, and the worst, one each of TiO₂ and ZnO, 2.5 eV. Three changes of channel on silica were 0.95 eV off, against 0.57. Six conduction edges by internal photoemission were from 0.4 eV too low to 1.4 eV too high. These figures are from before hydrogen was tethered to the anions in the melt. The channel's gap, which the barrier for electrons subtracts, is unchecked, as are the density, the permittivity and the bonds.", "properties": {}}, "caveats": ["By our own rule, a cell is partly crystallised if its cations' strongest Bragg peak is over half a perfect crystal's. Glassy ones have 0.15 to 0.4 of it, and some lie between.", "The hybrid's gaps of these glasses can miss those of real films by about 2 eV either way. Silica's is 9.9 eV against a measured 8.9 (Afanas'ev and Stesmans, 2000)."], "quench_ps": 13.8, "partly_crystallised": false, "density_g_cm3": 3.658, "optical_permittivity_zz": 5.165, "gap_ev": {"r2scan": 2.7, "hse06": 3.662, "dielectric_dependent_pbe0": 3.958, "dielectric_dependent_pbe0_with_vibrations": 4.013}, "cations": {"Sc": {"anions_around": 6.143, "median_bond_angstrom": 2.122}, "Ti": {"anions_around": 5.238, "median_bond_angstrom": 1.939}}, "largest_force_left_ev_angstrom": 0.021, "structure_from_learned_potential": {"lattice_angstrom": [[11.098, 0.0, 0.0], [0.0, 11.098, 0.0], [0.0, 0.0, 11.098]], "sites_fractional": [["Ti", 0.9788, 0.0565, 0.1933], ["Sc", 0.1613, 0.163, 0.7846], ["Ti", 0.2441, 0.2963, 0.5359], ["O", 0.4088, 0.8963, 0.9428], ["Sc", 0.6075, 0.3358, 0.9311], ["O", 0.8645, 0.6599, 0.0436], ["Sc", 0.9843, 0.6328, 0.5732], ["O", 0.8282, 0.1005, 0.9091], ["O", 0.5929, 0.7646, 0.3633], ["N", 0.1167, 0.2255, 0.4488], ["O", 0.4286, 0.2719, 0.8321], ["Ti", 0.5105, 0.2302, 0.6874], ["O", 0.9983, 0.4584, 0.4879], ["N", 0.314, 0.7077, 0.1597], ["O", 0.8069, 0.6243, 0.6482], ["O", 0.8078, 0.4663, 0.2], ["Ti", 0.9118, 0.4674, 0.3388], ["O", 0.8056, 0.1214, 0.2071], ["Sc", 0.6586, 0.9101, 0.2607], ["Ti", 0.1834, 0.1818, 0.0467], ["Sc", 0.8095, 0.1294, 0.3956], ["Sc", 0.7196, 0.6861, 0.479], ["N", 0.1925, 0.2999, 0.9178], ["O", 0.7532, 0.2917, 0.0442], ["O", 0.8681, 0.6214, 0.3909], ["N", 0.7193, 0.5033, 0.8778], ["O", 0.4022, 0.6587, 0.4705], ["Sc", 0.9686, 0.9892, 0.5826], ["Ti", 0.1608, 0.0734, 0.3894], ["O", 0.576, 0.3498, 0.3608], ["N", 0.4705, 0.8905, 0.2015], ["Ti", 0.1805, 0.8167, 0.2344], ["N", 0.9183, 0.3521, 0.8479], ["O", 0.6598, 0.2609, 0.763], ["Ti", 0.0693, 0.4207, 0.845], ["O", 0.9906, 0.5652, 0.7645], ["Ti", 0.4626, 0.521, 0.1064], ["O", 0.3002, 0.8331, 0.3642], ["Ti", 0.2554, 0.6812, 0.7354], ["O", 0.2592, 0.5103, 0.7999], ["Sc", 0.9779, 0.9941, 0.9025], ["Ti", 0.1895, 0.7965, 0.4911], ["O", 0.6356, 0.5381, 0.4946], ["O", 0.7925, 0.8007, 0.2046], ["O", 0.5049, 0.3679, 0.5924], ["N", 0.1624, 0.6648, 0.5979], ["Ti", 0.4274, 0.7988, 0.0658], ["Sc", 0.4672, 0.2134, 0.4141], ["O", 0.6865, 0.9448, 0.0673], ["O", 0.5546, 0.1244, 0.2596], ["O", 0.4857, 0.4829, 0.9223], ["O", 0.0829, 0.7304, 0.1143], ["Sc", 0.0207, 0.6794, 0.9287], ["Ti", 0.5901, 0.6259, 0.8745], ["O", 0.0087, 0.0752, 0.7396], ["O", 0.0355, 0.5207, 0.2483], ["O", 0.9273, 0.9488, 0.0776], ["O", 0.0498, 0.1966, 0.1568], ["O", 0.3113, 0.4571, 0.0683], ["N", 0.053, 0.506, 0.9923], ["O", 0.816, 0.3203, 0.381], ["Ti", 0.9978, 0.3042, 0.5542], ["Sc", 0.6802, 0.3616, 0.5202], ["O", 0.4842, 0.6616, 0.7526], ["O", 0.6245, 0.1756, 0.5267], ["Sc", 0.1676, 0.559, 0.1279], ["Ti", 0.4191, 0.0569, 0.2031], ["Sc", 0.4665, 0.4889, 0.4366], ["N", 0.1325, 0.0689, 0.9518], ["O", 0.656, 0.8058, 0.6084], ["O", 0.7915, 0.9909, 0.6867], ["O", 0.8293, 0.3642, 0.6306], ["O", 0.5558, 0.391, 0.1165], ["O", 0.4678, 0.9411, 0.5285], ["Sc", 0.9381, 0.6993, 0.2291], ["Ti", 0.4327, 0.7337, 0.3145], ["Sc", 0.8296, 0.1873, 0.7429], ["Ti", 0.834, 0.4811, 0.7532], ["O", 0.9755, 0.0438, 0.3664], ["N", 0.0808, 0.7662, 0.3592], ["O", 0.3254, 0.1066, 0.3302], ["O", 0.8934, 0.1611, 0.5589], ["N", 0.1702, 0.9748, 0.5292], ["O", 0.4701, 0.5671, 0.2677], ["O", 0.3501, 0.1295, 0.0689], ["O", 0.3206, 0.8231, 0.6578], ["O", 0.3359, 0.3647, 0.4156], ["Sc", 0.7983, 0.8067, 0.7258], ["Sc", 0.6952, 0.3259, 0.2205], ["Sc", 0.6371, 0.9948, 0.583], ["Ti", 0.3378, 0.004, 0.6173], ["N", 0.1211, 0.3213, 0.6663], ["O", 0.693, 0.7627, 0.8867], ["O", 0.5178, 0.0603, 0.7251], ["O", 0.7263, 0.9749, 0.4183], ["N", 0.3527, 0.1751, 0.5757], ["O", 0.9396, 0.8134, 0.5983], ["Sc", 0.4799, 0.7631, 0.5967], ["Sc", 0.4308, 0.0644, 0.8951], ["O", 0.9109, 0.8255, 0.8807], ["O", 0.1708, 0.7418, 0.8536], ["Sc", 0.86, 0.4544, 0.0187], ["Ti", 0.7963, 0.8157, 0.0241], ["Ti", 0.3285, 0.4038, 0.8971], ["Ti", 0.7298, 0.1086, 0.0376], ["O", 0.2919, 0.0426, 0.772], ["O", 0.5834, 0.1463, 0.9792], ["O", 0.536, 0.6683, 0.0385], ["O", 0.1439, 0.9839, 0.2246]]}, "structure_after_r2scan": {"lattice_angstrom": [[11.188, 0.13, -0.049], [0.13, 10.945, -0.106], [-0.049, -0.106, 11.106]], "sites_fractional": [["Ti", 0.9781, 0.063, 0.1951], ["Sc", 0.1555, 0.1566, 0.7867], ["Ti", 0.2422, 0.2955, 0.5365], ["O", 0.4154, 0.8974, 0.9352], ["Sc", 0.6093, 0.336, 0.9306], ["O", 0.8654, 0.6552, 0.0423], ["Sc", 0.987, 0.6356, 0.5748], ["O", 0.8309, 0.1003, 0.91], ["O", 0.589, 0.7653, 0.363], ["N", 0.1166, 0.2226, 0.4484], ["O", 0.4315, 0.2723, 0.8314], ["Ti", 0.5106, 0.2325, 0.685], ["O", 0.999, 0.4574, 0.4924], ["N", 0.3123, 0.7117, 0.1523], ["O", 0.81, 0.6225, 0.6456], ["O", 0.8126, 0.468, 0.2022], ["Ti", 0.9169, 0.4637, 0.3415], ["O", 0.8041, 0.1308, 0.2111], ["Sc", 0.6563, 0.9093, 0.2602], ["Ti", 0.1821, 0.184, 0.0482], ["Sc", 0.8075, 0.1281, 0.3996], ["Sc", 0.7198, 0.6889, 0.4775], ["N", 0.1949, 0.2976, 0.9164], ["O", 0.7564, 0.2938, 0.0436], ["O", 0.8698, 0.6217, 0.392], ["N", 0.7182, 0.5021, 0.8746], ["O", 0.3811, 0.6703, 0.465], ["Sc", 0.983, 0.9835, 0.5768], ["Ti", 0.1654, 0.0671, 0.388], ["O", 0.5754, 0.3551, 0.361], ["N", 0.4727, 0.8895, 0.1948], ["Ti", 0.178, 0.8153, 0.2325], ["N", 0.921, 0.3512, 0.8471], ["O", 0.6579, 0.258, 0.7629], ["Ti", 0.0691, 0.4191, 0.8442], ["O", 0.9909, 0.5662, 0.7675], ["Ti", 0.4631, 0.5213, 0.1054], ["O", 0.3014, 0.8478, 0.351], ["Ti", 0.2573, 0.6853, 0.7409], ["O", 0.2592, 0.5116, 0.8026], ["Sc", 0.9793, 0.99, 0.9068], ["Ti", 0.2103, 0.7837, 0.4872], ["O", 0.619, 0.5524, 0.5035], ["O", 0.79, 0.7958, 0.2047], ["O", 0.5016, 0.3709, 0.5907], ["N", 0.1652, 0.6662, 0.6038], ["Ti", 0.4249, 0.7989, 0.058], ["Sc", 0.4679, 0.217, 0.4126], ["O", 0.6891, 0.9469, 0.0701], ["O", 0.5536, 0.1202, 0.2631], ["O", 0.4844, 0.4839, 0.923], ["O", 0.0789, 0.7266, 0.1156], ["Sc", 0.0225, 0.68, 0.9294], ["Ti", 0.589, 0.624, 0.8755], ["O", 0.0077, 0.0625, 0.7413], ["O", 0.0383, 0.5149, 0.2504], ["O", 0.9257, 0.9516, 0.0815], ["O", 0.0499, 0.2031, 0.158], ["O", 0.3139, 0.4533, 0.0706], ["N", 0.0546, 0.5037, 0.9938], ["O", 0.8147, 0.3238, 0.3855], ["Ti", 0.9966, 0.3003, 0.5564], ["Sc", 0.6748, 0.3705, 0.5216], ["O", 0.4823, 0.6589, 0.7537], ["O", 0.6251, 0.1782, 0.5246], ["Sc", 0.1669, 0.5539, 0.1304], ["Ti", 0.4194, 0.0579, 0.2009], ["Sc", 0.4581, 0.4944, 0.4335], ["N", 0.1319, 0.068, 0.9552], ["O", 0.6547, 0.805, 0.6099], ["O", 0.7789, 0.9959, 0.6913], ["O", 0.8245, 0.3619, 0.6308], ["O", 0.5606, 0.3924, 0.1172], ["O", 0.4672, 0.9338, 0.5267], ["Sc", 0.9359, 0.6938, 0.2284], ["Ti", 0.431, 0.7428, 0.3066], ["Sc", 0.8253, 0.1781, 0.7403], ["Ti", 0.8356, 0.482, 0.7522], ["O", 0.976, 0.0428, 0.366], ["N", 0.0927, 0.7563, 0.3623], ["O", 0.3247, 0.1095, 0.3262], ["O", 0.8975, 0.1551, 0.5604], ["N", 0.1762, 0.9692, 0.5275], ["O", 0.4657, 0.5705, 0.2673], ["O", 0.3509, 0.1301, 0.0664], ["O", 0.3254, 0.8223, 0.6594], ["O", 0.3331, 0.3671, 0.4188], ["Sc", 0.7956, 0.8112, 0.7267], ["Sc", 0.701, 0.3296, 0.2223], ["Sc", 0.6338, 0.9933, 0.5791], ["Ti", 0.3438, 0.003, 0.6199], ["N", 0.1191, 0.3158, 0.6674], ["O", 0.691, 0.7624, 0.8891], ["O", 0.513, 0.0596, 0.7191], ["O", 0.7276, 0.9714, 0.4178], ["N", 0.3551, 0.1751, 0.5713], ["O", 0.9308, 0.8149, 0.5988], ["Sc", 0.4825, 0.7543, 0.5961], ["Sc", 0.4351, 0.0688, 0.894], ["O", 0.9059, 0.8238, 0.8826], ["O", 0.168, 0.7496, 0.8563], ["Sc", 0.863, 0.456, 0.0193], ["Ti", 0.7926, 0.8138, 0.023], ["Ti", 0.328, 0.4025, 0.8984], ["Ti", 0.7344, 0.1109, 0.0385], ["O", 0.2948, 0.0471, 0.7734], ["O", 0.5873, 0.1482, 0.9792], ["O", 0.5374, 0.6686, 0.0409], ["O", 0.1407, 0.9849, 0.223]]}, "run_times": ["r²SCAN and HSE06 on the channel in our DFT code, 2 runs (3 to 12 atoms): 22 to 28 s each on 16 vCPUs (AMD EPYC, Intel Xeon).", "melt, quench and vibrations of the glass with PET-MAD, 6 runs (109 atoms): 969 to 2,517 s each on 4 vCPUs (AMD EPYC, Intel Xeon).", "r²SCAN relaxation of the glass in our DFT code, 6 runs (109 atoms): 212 to 484 s each on 16 vCPUs (AMD EPYC).", "levels of the glass in our DFT code, once with HSE06 and twice with dielectric-dependent PBE0, 6 runs (109 atoms): 294 to 658 s each on 16 vCPUs (AMD EPYC, Intel Xeon).", "melt and quench of the film with PET-MAD, 16 runs (131 atoms): 797 to 1,098 s each on 4 vCPUs (Intel Xeon).", "relaxation of the sheet on the film with PET-MAD and D3, 16 runs (167 atoms): 340 to 648 s each on 4 vCPUs (AMD EPYC, Intel Xeon).", "r²SCAN+rVV10 relaxation of the stack in our DFT code, 16 runs (167 atoms): 54 to 185 s each on 16 vCPUs (AMD EPYC, Intel Xeon)."]}